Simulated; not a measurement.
{"series": "Selective deposition: Si(NCO)₄ [tetrakis(isocyanato)silane], after SiMe₃(NMe₂) [(dimethylamino)trimethylsilane], on two surfaces. The first is each member in turn, and the second is amorphous SiO₂ with 4.1 OH per nm²", "what_changes": "the first surface", "about": "These values are gathered from the members' own records, and the series may have further members that aren't given here. A pair of members is compared in the methods that have both. The methods disagree on it if two put it in opposite orders, each by more than any stated margin, and it's otherwise too close to tell if one is within that margin. Signs are counted likewise. A percentage is null where the mean size is within the margin. Agreement between methods doesn't show that they're right.", "quantities": [{"quantity": "the inhibitor's binding energy on the first clean surface less that on the second, in eV, which is negative where the first binds it more strongly", "methods_and_checks": ["Plane-wave PAW DFT, on periodic slabs. Learned potentials quenched any glass and proposed the poses and paths, and r²SCAN+rVV10 refined the lowest, so it gives the structures, bond lengths and charges. The other functionals' energies are single points on those structures, with hybrids only where the slab has a gap. A lower pose or path may exist, and only a few sorts of first reaction were searched. This method's transition states missed our check against measurements: r²SCAN+rVV10 put 18 of 19, mostly of small molecules on silicon and metals, lower against the gas than experiments do, and was off by 0.38 eV on average (76% of their mean size, or 3.7 decades in a rate at 250 °C), and rev-vdW-DF2 by 0.30 eV (59%). A second check judged r²SCAN+rVV10's mean errors by pass marks that we fixed beforehand. Its measurements are mostly of small molecules, and its desorptions mostly of weakly bound ones, near 200 K. The 55 free-energy barriers to desorption from metals were 22% off, mostly too high, which passes, but is no better than guessing one value for all (rev-vdW-DF2 was 30% off, mostly too low, and misses). Without Au and Ag r²SCAN+rVV10's error is 32%, which would miss. The 31 on bare oxides and graphite were 18% off, which passes (rev-vdW-DF2 was 29% off, and misses). The 20 prefactors of desorption were 1.5 decades off, mostly too high, which only just passes, but is no better than guessing one value for all. The 16 free-energy barriers to a first reaction on metals were 26% off, mostly too low, which misses (rev-vdW-DF2 was 26% off, mostly too low, and misses). The 14 free-energy barriers to a layer's decomposition on metals were 51% off, mostly too high, which misses, and is no better than guessing one value for all (rev-vdW-DF2 was 50% off, and misses). The worst was four times too high, in a perfect layer that left its fragments no free site, and 3 more layers gave no value. The 10 chances that a precursor reacts at a collision were 4.2 decades off, too high in 8, which misses, and is no better than guessing one value for all (rev-vdW-DF2 was 4.0 decades off, too high in 8, and misses). About half of those references are our estimates from the dose that saturates a face, whereas the calculation is for its best site. The 12 chances that H₂ or CH₄ reacts at a collision with a metal were 1.6 decades off, too high in 12, which passes (rev-vdW-DF2 was 1.0 decades off, too high in 10, and passes). The 43 full layers' densities were 27% off, which misses. On metals the outcome was right for 42 of 43 molecules that react on heating, and 18 of 27 that leave whole, which misses. Another 5 of its slowest cases hadn't ended. No rate was checked for a precursor of Mo, Ru or Hf, on a native oxide, or for any precursor on a layer. These are calculated steps on ideal slabs, and no forecast of whether or where a film grows, even where the methods agree. A rule that we built on such steps called 22 of 50 published cases of selective deposition rightly (44%), where always saying “no selectivity” gets 25."], "members": [{"member": "bare Cu(111)", "r²SCAN+rVV10": 0.15, "rev-vdW-DF2": 0.4, "optB88-vdW": 0.49}, {"member": "bare Mo(110)", "r²SCAN+rVV10": -0.25, "rev-vdW-DF2": -0.04, "optB88-vdW": 0.15}, {"member": "bare Ru(0001)", "r²SCAN+rVV10": -0.37, "rev-vdW-DF2": -0.04, "optB88-vdW": 0.14}], "agreement": {"margin": 0.05, "all methods": {"on_each_member's_sign": {"agree": 1, "disagree": 2}, "on_each_pair's_order": {"agree": 2, "disagree": 0, "too_close_to_tell": 1}}, "rev-vdW-DF2 against r²SCAN+rVV10": {"on_each_member's_sign": {"agree": 1, "disagree": 0, "too_close_to_tell": 2}, "on_each_pair's_order": {"agree": 2, "disagree": 0, "too_close_to_tell": 1}, "mean_difference": 0.263, "mean_absolute_difference_as_percent_of_the_mean_size": 102.6, "mean_absolute_difference_in_changes_between_members_as_percent_of_their_mean_size": 23.1}, "optB88-vdW against r²SCAN+rVV10": {"on_each_member's_sign": {"agree": 1, "disagree": 2}, "on_each_pair's_order": {"agree": 2, "disagree": 0, "too_close_to_tell": 1}, "mean_difference": 0.417, "mean_absolute_difference_as_percent_of_the_mean_size": 162.3, "mean_absolute_difference_in_changes_between_members_as_percent_of_their_mean_size": 32.7}}}]}